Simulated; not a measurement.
{"subject": "Segregation of H to the coincidence interface of Mo(110) with Ru(0001)", "series": ["Guests at the coincidence interface of Mo(110) with Ru(0001), in which the guest changes", "H at the interfaces of Mo (bcc), in which the other material or the faces that meet changes"], "method": "Plane-wave PAW r²SCAN, at a cutoff of 510 eV, with no spin–orbit coupling, zero-point energy or entropy. The periodic cell has 154 sites and one guest for every 1.05 nm² of the interface, 9.5 Å from its images. Its size is fixed, and its second interface, whose atoms are held, is 13.3 Å away across the Mo. The learned potential PET-MAD proposed forms at the interface from 84 starts. r²SCAN relaxed 10 of those forms, mostly the likeliest to be lowest. The perfect crystal, in a cell of 128 sites, was searched likewise. The starts had the guest both on sites and in holes, and an atom that it replaces goes to the perfect crystal. A guest beside a vacancy wasn't tried, and a large one may lie lower there. Nor was it tried on the sites of the Ru or inside that, where it may lie lower. Relaxations ran to 0.015 eV/Å, looser than the program's default, on 4 k-points with a Gaussian smearing of 0.25 eV. Each energy is a single point on 24 k-points, at a smearing of 0.15 eV, with a search for lower electronic states, extrapolated to no smearing. In those the program solves a few k-points and interpolates to the rest, which isn't its default, and the search's trials take a coarser mesh. The other cells' meshes are about as dense. The other methods are such single points on r²SCAN's lowest structures, scaled to their own volume of Mo: PBEsol (480 eV, lengths × 0.9932) and RPBE (480 eV, lengths × 1.008). Neighbours are an element's atoms up to 1.25 times as far as its nearest. A segregation energy is a form's energy less that of the guest's lowest form in the perfect crystal, so a negative one means that the interface binds it. Whether the guest would dissolve or precipitate isn't tested.", "known_errors": "In our tests on 6 cases at interfaces, twice the area moved the lowest segregation energy by 0.04 eV on average (8% of the mean size, and at most 0.11 eV), and the change in the work of separation by 0.07 eV on average (8% of the mean size, and at most 0.18 eV). Harder searches on other potentials found a form over 0.05 eV lower, in the bulk or at the interface, in none of 20 random cases, and on the faces in 4 of 20. None of those tests had a compound wire or SiO2. ", "lab_check": "Too few measurements could be compared to pass or fail our segregation energies at interfaces. Against the only one, a loosely measured enthalpy at Al's interface with Al₂O₃, r²SCAN bound the guest too weakly, by 57% of the measured size.", "clean_interface": {"method": "r²SCAN", "surface_cells_of_wire_and_partner": [15, 16], "angle_between_their_shortest_lattice_vectors_deg": 24.7, "wire_strain_percent": 0, "partner_principal_strains_percent": [3.0, 0.9], "wire_thickness_A": 13.3, "partner_thickness_A": 8.6, "wire_atoms_in_a_full_layer": 15, "wire_atoms_added_at_the_interface": 0, "wires_outer_layers": [{"atoms": 15, "spacing_from_the_partners_first_layer_A": 2.27}], "pairs_across_the_interface": {"Mo-Ru": {"shortest_A": 2.43, "within_3.6_A": {"pairs_per_nm2": 51.3, "mean_A": 2.94}}}, "work_of_separation_J_m2": 4.95, "work_of_parting_one_layer_within_the_wire_J_m2": 5.99, "found_by": "learned potentials' searches over translations and the number of the wire's atoms, with the lowest forms relaxed in r²SCAN. The orientation and termination were chosen, and the interface was kept sharp."}, "in_the_perfect_crystal": [{"form": "interstitial", "r²SCAN": {"nearest_site_of_the_clean_cell_A": 1.76, "guest_to_neighbours_A": {"Mo": [1.83, 1.83, 1.83, 1.83]}, "guest_Voronoi_volume_A3": 8.8, "largest_move_of_the_host_A": 0.07, "guest_Bader_charge_e": -0.56}}], "at_the_interface": [{"form": "interstitial, 0.2 Å from the plane, towards the Ru", "such_places_per_nm2": 1.9, "r²SCAN": {"nearest_site_of_the_clean_cell_A": 1.79, "guest_to_neighbours_A": {"Ru": [1.87, 1.96, 1.99], "Mo": [2.02, 2.08, 2.35]}, "guest_Voronoi_volume_A3": 8.7, "largest_move_of_the_host_A": 0.09, "guest_Bader_charge_e": -0.34, "segregation_energy_eV": -0.51}}, {"form": "interstitial, on the plane", "such_places_per_nm2": 1.9, "r²SCAN": {"nearest_site_of_the_clean_cell_A": 1.75, "guest_to_neighbours_A": {"Ru": [1.84, 1.99, 2.12], "Mo": [2.05, 2.1, 2.21]}, "guest_Voronoi_volume_A3": 8.8, "largest_move_of_the_host_A": 0.13, "guest_Bader_charge_e": -0.34, "segregation_energy_eV": -0.49}}, {"form": "interstitial, 0.2 Å from the plane, towards the Ru", "such_places_per_nm2": 1.9, "r²SCAN": {"nearest_site_of_the_clean_cell_A": 1.73, "guest_to_neighbours_A": {"Ru": [1.84, 1.87, 2.01], "Mo": [1.99, 2.13]}, "guest_Voronoi_volume_A3": 8.8, "largest_move_of_the_host_A": 0.11, "guest_Bader_charge_e": -0.33, "segregation_energy_eV": -0.49}}, {"form": "interstitial, 0.2 Å from the plane, towards the Ru", "such_places_per_nm2": 1.9, "r²SCAN": {"nearest_site_of_the_clean_cell_A": 1.81, "guest_to_neighbours_A": {"Ru": [1.85, 1.9, 1.93], "Mo": [1.98, 2.07]}, "guest_Voronoi_volume_A3": 8.7, "largest_move_of_the_host_A": 0.08, "guest_Bader_charge_e": -0.33, "segregation_energy_eV": -0.48}}, {"form": "interstitial, on the plane", "such_places_per_nm2": 1.9, "r²SCAN": {"nearest_site_of_the_clean_cell_A": 1.77, "guest_to_neighbours_A": {"Ru": [1.83, 1.97], "Mo": [1.98, 2.03, 2.09]}, "guest_Voronoi_volume_A3": 8.7, "largest_move_of_the_host_A": 0.06, "guest_Bader_charge_e": -0.35, "segregation_energy_eV": -0.48}}, {"form": "interstitial, on the plane", "such_places_per_nm2": 1.9, "r²SCAN": {"nearest_site_of_the_clean_cell_A": 1.78, "guest_to_neighbours_A": {"Ru": [1.83, 1.94, 2.24], "Mo": [2.05, 2.06, 2.15]}, "guest_Voronoi_volume_A3": 8.7, "largest_move_of_the_host_A": 0.06, "guest_Bader_charge_e": -0.33, "segregation_energy_eV": -0.46}}], "lowest_form": {"segregation_energy_eV": {"r²SCAN": -0.51, "PBEsol": -0.55, "RPBE": -0.47}, "agreement": "The methods agree on the sign. In r²SCAN, PBEsol and RPBE the interface binds the guest. They span 0.08 eV, or 15% of the largest."}, "cohesion": {"method": "The cell is parted between its two materials by 13 Å of vacuum, with a dipole correction, and relaxed. The change in the work of separation is the guest's energy on the faces less that in its lowest form at the interface (Rice and Wang's measure), so a positive one strengthens it and a negative one embrittles it. This is ideal brittle parting, with no plasticity, and it matters only as far as the guest gathers there. r²SCAN relaxed 3 of the potential's forms on the faces. The two materials stay joined at the cell's second interface.", "lab_check": "This sort missed its lab check, of the sign of a guest's effect on adhesion. With the guest in the lowest form that counted on either face, r²SCAN (in some cases r²SCAN+rVV10) had the right sign in 12 of 13 cases where it lowers a measured adhesion, and in 6 of 11 where it raises one (3 of 11 before we found values on oxides' faces unsound, and stopped counting them). With the guest kept on the wire's face those were 9 of 13 and 9 of 11. Most of the measurements are loose, and a bare face can be far more reactive than a real one.", "with_the_guest_on_the_face_of_the_wire": {"form": "added, 1.1 Å beyond the outermost plane of the face of Mo", "r²SCAN": {"guest_to_neighbours_A": {"Mo": [1.93, 2.02, 2.03]}, "largest_move_of_the_host_A": 0.04, "guest_Bader_charge_e": -0.5, "change_in_work_function_eV": 0.01, "segregation_energy_eV": -1.39}, "change_in_work_of_separation_eV_per_guest": {"r²SCAN": -0.89, "PBEsol": -0.8, "RPBE": -0.85}, "at_this_coverage": {"r²SCAN": {"J_m2": -0.14, "percent_of_the_clean_work": -2.7}}, "agreement": "The methods agree on the sign. In r²SCAN, PBEsol and RPBE it lowers the work of separation of the interface. They span 0.09 eV, or 10% of the largest."}, "with_the_guest_on_the_face_of_the_other_material": {"form": "added, 1.1 Å beyond the outermost plane of the face of Ru", "r²SCAN": {"guest_to_neighbours_A": {"Ru": [1.89, 1.91, 1.91]}, "largest_move_of_the_host_A": 0.02, "guest_Bader_charge_e": -0.3, "change_in_work_function_eV": 0.02, "segregation_energy_eV": -1.28}, "change_in_work_of_separation_eV_per_guest": {"r²SCAN": -0.77, "PBEsol": -0.74, "RPBE": -0.73}, "at_this_coverage": {"r²SCAN": {"J_m2": -0.12, "percent_of_the_clean_work": -2.4}}, "agreement": "The methods agree on the sign. In r²SCAN, PBEsol and RPBE it lowers the work of this parting, which isn't the easiest. They span 0.04 eV, or 5% of the largest."}}, "structure": {"about": "The lowest form at the interface, relaxed in r²SCAN, in Å, from the guest outwards. The interface is normal to z.", "cell": [[-5.457, -7.718, 0.0], [11.824, -2.573, 0.0], [-0.055, -0.078, 21.991]], "atoms": "H 0.00 0.00 0.00; Ru 0.81 -1.37 0.99; Ru -1.68 0.12 1.00; Ru 0.87 1.48 1.00; Mo -1.28 0.80 -1.35; Mo 1.48 0.62 -1.32; Mo -0.40 -1.93 -1.28; Ru -1.76 -2.55 0.98; Mo 2.34 -1.91 -1.32; Ru -1.25 2.95 0.99; Ru 3.24 -0.32 0.86; Ru -0.86 -1.23 3.10; Ru -0.69 1.50 3.08; Ru 1.64 -0.02 3.09; Mo 0.51 3.22 -1.34; Mo 0.53 -0.62 -3.52; Mo -3.11 -1.91 -1.26; Mo -0.38 1.97 -3.55; Ru 0.45 -3.97 1.05; Mo -2.25 3.26 -1.30; Mo -2.20 -0.61 -3.52; Mo -4.03 0.65 -1.27; Ru 2.98 -2.96 1.00; Ru 3.44 2.42 1.01; Ru -4.14 -0.86 0.98; Ru -3.83 1.93 0.95; Ru 1.44 -2.76 3.12; Mo 4.18 0.71 -1.30; Ru 1.21 4.17 0.88; Ru -3.20 0.42 3.10; Ru 1.85 2.70 3.07; Mo 2.36 1.96 -3.53; Mo 3.26 3.30 -1.28; Mo 3.25 -0.62 -3.54; Mo -1.29 -3.18 -3.51; Mo 1.44 -3.20 -3.53; Mo -3.12 1.96 -3.53; Ru -3.36 -2.28 3.11; Ru -1.12 -3.95 3.11; Ru 4.12 1.02 3.13; Ru 3.93 -1.67 3.09; Ru -0.40 4.28 3.08; Ru -2.89 3.18 3.09; Ru 0.71 -1.29 5.15; Ru -1.60 0.21 5.16; Ru 0.92 1.41 5.18; Mo 4.98 -1.91 -1.30; Mo 3.29 -4.45 -1.30; Ru 5.72 0.89 1.00; Mo -1.29 4.54 -3.53; Mo -1.29 0.67 -5.74; Mo 1.44 0.67 -5.75; Ru -1.78 -2.51 5.19; Mo -0.38 -1.91 -5.75; Mo -4.92 -0.61 -3.51; Ru 3.21 -0.25 5.17; Ru -1.31 2.98 5.17; Mo -5.78 -1.87 -1.28; Mo -4.01 -3.18 -3.52; Mo 4.17 -3.19 -3.54; Ru -6.20 0.75 1.04; Mo 5.07 1.96 -3.54; Mo 2.34 -1.91 -5.75; Ru -5.68 -0.73 3.11; Ru 3.63 -4.42 3.13; Ru 0.50 -4.04 5.19; Mo 0.53 3.24 -5.75; Ru -3.78 1.89 5.15; Ru -4.10 -0.87 5.18; Ru 3.42 2.48 5.20; Ru 3.02 -2.97 5.19; Ru 1.19 4.15 5.14; Mo -3.10 -1.90 -5.74; Mo 6.01 3.15 -1.30; Mo -2.20 3.24 -5.75; Mo 5.98 -0.62 -3.53; Ru -6.65 -2.04 1.01; Mo -4.02 0.67 -5.75; Mo 6.89 0.65 -1.32; Mo 4.17 0.67 -5.76; Ru 6.43 -0.50 3.10; Mo 0.53 -4.48 -5.75; Mo 3.26 3.24 -5.75; Ru -0.71 1.46 7.24; Ru -0.90 -1.20 7.29; Ru 1.62 0.04 7.33; Ru 6.61 2.22 3.09; Ru 5.70 0.93 5.19; Ru 5.52 -1.79 5.19; Ru 1.43 -2.65 7.25; Mo 5.08 -1.91 -5.75; Ru -3.16 0.41 7.29; Ru 1.83 2.73 7.27; Mo 3.26 -4.48 -5.76; Mo 0.53 -0.62 -7.98; Mo -0.38 1.95 -7.98; Mo -2.20 -0.62 -7.98; Ru -1.04 -4.03 7.27; Mo -5.83 -1.90 -5.75; Ru 8.13 2.01 0.87; Ru -3.33 -2.23 7.41; Ru -0.37 4.29 7.27; Ru 3.96 -1.70 7.29; Ru -2.84 3.19 7.33; Ru 4.10 1.03 7.37; Mo 2.35 1.95 -7.98; Ru -6.59 -2.02 5.20; Mo 3.26 -0.63 -7.98; Mo -1.29 -3.19 -7.97; Mo 1.44 -3.20 -7.98; Mo -3.11 1.95 -7.97; Mo 7.81 1.95 -3.53; Mo 6.89 0.66 -5.75; Ru -5.30 2.12 7.25; Mo -1.29 4.52 -7.98; Ru -5.78 -0.67 7.27; Ru 3.64 -4.43 7.37; Mo -4.92 -0.62 -7.97; Mo -4.02 -3.19 -7.97; Mo 4.17 -3.20 -7.97; Mo 0.48 -0.74 9.54; Mo 5.08 1.95 -7.98; Mo -0.37 1.96 9.58; Mo -2.23 -0.68 9.57; Ru 8.19 2.01 5.17; Mo 5.98 -0.63 -7.98; Mo 2.31 1.84 9.58; Ru 6.57 2.25 7.29; Mo 3.19 -0.69 9.55; Mo -1.37 -3.20 9.57; Mo 1.36 -3.38 9.56; Mo -3.18 1.85 9.54; Mo -1.28 0.67 -10.20; Mo 1.44 0.66 -10.21; Mo -0.37 -1.91 -10.20; Mo 2.34 -1.92 -10.20; Mo -1.37 4.45 9.58; Mo 0.54 3.24 -10.18; Mo -4.89 -0.71 9.57; Mo -3.10 -1.91 -10.19; Mo -4.09 -3.31 9.57; Mo -2.20 3.23 -10.21; Mo 4.14 -3.26 9.59; Mo -4.01 0.67 -10.20; Mo 5.04 1.89 9.59; Mo 4.17 0.65 -10.20; Mo 0.53 -4.49 -10.19; Mo 3.26 3.24 -10.19; Mo 5.85 -0.77 9.56; Mo 7.80 1.95 -7.98; Mo 5.07 -1.92 -10.19; Mo 3.25 -4.49 -10.20; Mo -5.83 -1.91 -10.19; Mo 6.89 0.65 -10.20; Mo 7.78 1.85 9.55"}, "run_times": ["relaxations with the learned potential PET-MAD, which propose the guest's sites, 3 runs (128 to 154 atoms): 63 to 213 s each on 16 vCPUs (AMD EPYC, Intel Xeon).", "r²SCAN relaxation, 3 runs (128 to 129 atoms): 151 to 227 s each on 8 vCPUs (AMD EPYC).", "r²SCAN single point, with a search for lower electronic states, in the DFT code, 3 runs (128 to 154 atoms): 35 to 111 s each on one H200.", "PBEsol stresses of the perfect crystal, for its lattice, in the DFT code (1 atoms): 5 s on 16 vCPUs (AMD EPYC).", "PBEsol single point, with a search for lower electronic states, in the DFT code, 2 runs (129 to 154 atoms): 26 to 43 s each on one H200.", "PBEsol single point, with a search for lower electronic states, in the DFT code, 3 runs (128 to 155 atoms): 269 to 2,574 s each on 16 vCPUs (AMD EPYC, Intel Xeon).", "RPBE stresses of the perfect crystal, for its lattice, in the DFT code (1 atoms): 4 s on 16 vCPUs (AMD EPYC).", "RPBE single point, with a search for lower electronic states, in the DFT code, 2 runs (129 to 154 atoms): 21 to 46 s each on one H200.", "RPBE single point, with a search for lower electronic states, in the DFT code, 3 runs (128 to 155 atoms): 164 to 1,195 s each on 16 vCPUs (AMD EPYC).", "r²SCAN relaxation, 17 runs (154 to 155 atoms): 191 to 1,466 s each on 16 vCPUs (AMD EPYC, AMD EPYC 9R45, Intel Xeon).", "r²SCAN single point, with a search for lower electronic states, in the DFT code, 7 runs (154 to 155 atoms): 1,195 to 3,690 s each on 16 vCPUs (AMD EPYC, Intel Xeon).", "r²SCAN single point, with a search for lower electronic states, in the DFT code (155 atoms): 116 s on one H100.", "r²SCAN single point, with a search for lower electronic states, in the DFT code, in which at least one calculation stopped for want of memory: 239 s on 16 vCPUs (AMD EPYC 9755).", "r²SCAN single point, with a search for lower electronic states, in the DFT code (155 atoms): 1,434 s on 32 vCPUs (AMD EPYC).", "PBEsol single point, with a search for lower electronic states, in the DFT code, in which at least one calculation stopped for want of memory, 2 runs: 189 to 380 s each on 16 vCPUs (AMD EPYC, AMD EPYC 9755).", "PBEsol single point, with a search for lower electronic states, in the DFT code, 2 runs (155 atoms): 669 to 932 s each on 32 vCPUs (AMD EPYC, Intel Xeon).", "RPBE single point, with a search for lower electronic states, in the DFT code, in which at least one calculation stopped for want of memory, 2 runs: 188 to 245 s each on 16 vCPUs (AMD EPYC, Intel Xeon).", "RPBE single point, with a search for lower electronic states, in the DFT code, 2 runs (155 atoms): 724 to 784 s each on 32 vCPUs (AMD EPYC, Intel Xeon)."]}